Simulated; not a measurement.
{"formula": "LiBO2", "space_group": "P2_1/c", "property": "effective masses", "method": {"name": "r²SCAN without spin–orbit coupling or phonons, as the bare bands' conductivity masses, averaged over each edge's carriers at 300 K", "program": "The DFT code and BoltzTraP2 26.3.1", "known_error": "We have no test on bands as narrow as its holes', whose masses depend strongly on the functional, and whose real carriers often hop as small polarons, while in our tests the electrons' masses of 12 semiconductors were 8% off HSE06's."}, "notes": ["A carrier's mass is the harmonic mean over directions.", "The distance to the next band is the least at one k-point, among the states within 0.1 eV of the edge.", "The remaining notes are on the crystal's structure and ground state.", "A real form can lie above another if it is made at high pressure or temperature. DFT can also misrank two forms, as r²SCAN puts rutile above anatase, and hcp Co above bcc.", "The gap in r²SCAN is typically 20 to 30% too narrow, by our tests."], "values": {"electron_mass_mₑ": 0.63, "electron_masses_by_direction_mₑ": {"at 4° from c": 0.43, "along b": 0.68, "at 4° from the normal to the bc plane": 1.1}, "electron_density_of_states_mass_mₑ": 0.67, "effective_density_of_conduction_states_at_300_K_per_cm3": 1.4e+19, "conduction_bottom_at": "Γ", "distance_to_the_next_conduction_band_eV": 0.55, "hole_mass_mₑ": 3.4, "hole_masses_by_direction_mₑ": {"along b": 2.2, "at 12° from a": 2.8, "at 12° from the normal to the ab plane": 19}, "hole_density_of_states_mass_mₑ": 5.4, "effective_density_of_valence_states_at_300_K_per_cm3": 3.1e+20, "valence_top_at": "Γ", "distance_to_the_next_valence_band_eV": 0.0}, "structure": {"cell": {"a": 5.819, "b": 4.354, "c": 6.412, "beta": 114.88}, "sites": [["Li", "4e", 0.0654, 0.2123, 0.1546], ["B", "4e", 0.3751, 0.6756, 0.2271], ["O", "4e", 0.144, 0.724, 0.6819], ["O", "4e", 0.415, 0.1441, 0.7411]], "relaxed_in": "r²SCAN", "starting_structure": "a measured one from the Crystallography Open Database"}, "ground_state": {"method": "r²SCAN", "program": "dft", "energy_above_hull_meV_per_atom": 16, "magnetic_order": "none"}, "notes_on_the_results": {"notes": ["The remaining notes are on the crystal's structure and ground state.", "The crystal lies 16 meV per atom above another structure of this formula, a measured one (COD 9009881) in space group I-42d."]}, "run_times": {"this_property": ["r²SCAN single point with band energies, 5 runs (16 atoms, 72 k-points): from 6 s (bands at 251 k-points) to 8 s (bands at 104 k-points) on 16 vCPUs (AMD EPYC), summing to 35 s.", "BoltzTraP2, band interpolation and Boltzmann transport (16 atoms, 5 bands, 610 irreducible k-points): 13 s on 4 vCPUs (AMD EPYC).", "Together these used 10 vCPU-minutes."]}}